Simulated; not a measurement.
{"formula": "Sc4GaC2Sb", "space_group": "P-6m2", "property": "electric field gradients and quadrupole couplings", "method": {"name": "r²SCAN", "program": "dft", "known_error": "In our tests on 74 crystals, 83 quadrupole couplings of various elements lay typically 10% from the measured ones, and within 25% four times in five, though small ones can be far off."}, "notes": ["The gradients are for atoms at rest. Vzz is the tensor's principal value of largest size. A coupling is the size of eQVzz/h, for the isotope's tabulated quadrupole moment Q (Stone, IAEA, INDC(NDS)-0833, 2021). A site's number counts its element's sites in the structure's order.", "Spin–orbit coupling is left out, which can move the gradients at and beside Sb. In our tests it moved some heavy elements' by next to nothing, and Bi's in Bi₂Se₃ by over half."], "caution": "Some of these results are doubtful; see the notes after them.", "values": {"sites": {"Sc1": {"Vzz_1e21_V_per_m2": 2.04, "asymmetry": 0.0, "isotope": "45Sc", "quadrupole_coupling_size_MHz": 10.8, "highest_NQR_line_MHz": 2.32}, "Sc2": {"Vzz_1e21_V_per_m2": 0.35, "asymmetry": 0.0, "isotope": "45Sc", "quadrupole_coupling_size_MHz": 1.85, "highest_NQR_line_MHz": 0.397}, "Ga": {"Vzz_1e21_V_per_m2": -19.9, "asymmetry": 0.0, "isotope": "69Ga", "quadrupole_coupling_size_MHz": 82.4, "highest_NQR_line_MHz": 41.2}, "C": {"Vzz_1e21_V_per_m2": 0.46, "asymmetry": 0.0}, "Sb": {"Vzz_1e21_V_per_m2": -36.4, "asymmetry": 0.0, "Vzz_axis": "along c", "isotope": "121Sb", "quadrupole_coupling_size_MHz": 477, "highest_NQR_line_MHz": 143}}}, "structure": {"cell": {"a": 3.364, "c": 14.364}, "sites": [["Sc", "2g", 0, 0, 0.3307], ["Sc", "2h", "1/3", "2/3", 0.161], ["Ga", "1a", 0, 0, 0], ["C", "2i", "2/3", "1/3", 0.2504], ["Sb", "1d", "1/3", "2/3", 0.5]], "relaxed_in": "r²SCAN", "starting_structure": "a calculated one from the Open Quantum Materials Database"}, "ground_state": {"method": "r²SCAN", "program": "dft", "energy_above_hull_meV_per_atom": 33, "magnetic_order": "none"}, "notes_on_the_results": {"notes": ["By Löwdin's projections, Sb's p orbital along the axis of Vzz holds 1.48 electrons, and the two across it 1.09 each on average. These counts move charge from anions to cations, so they compare only between sites with like neighbours, and to about 0.03 electron. In our tests such counts followed large changes of a gradient, but not always those of about 10%.", "At Sc1, Sc2, Ga and C, a coarser mesh of k-points may change the gradient by up to a quarter, or by 0.04 × 10²¹ V/m² where it is small."]}, "run_times": {"this_property": ["r²SCAN single point with electric field gradients (8 atoms, 3,456 k-points): 16 s on 16 vCPUs (AMD EPYC).", "r²SCAN single point with electric field gradients (8 atoms, 1,805 k-points): 22 s on 4 vCPUs (AMD EPYC).", "r²SCAN single point (8 atoms, 900 k-points): 27 s on 4 vCPUs (AMD EPYC).", "Together these used 7.5 vCPU-minutes."]}}